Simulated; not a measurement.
{"formula": "NbOsB", "space_group": "Pbam", "property": "Mössbauer parameters", "of": {"nucleus": "189Os"}, "method": {"name": "r²SCAN", "program": "dft", "known_error": "These runs use's own PAW data, which differ from the ground state's."}, "notes": ["The parameters are for atoms at rest. Velocities are for the γ ray of 36.2 keV. The coupling is eQVzz, for the ground level's tabulated quadrupole moment Q of +860 mb (Stone, IAEA, INDC(NDS)-0833, 2021). A site's number counts its element's sites in the structure's order.", "The isomer shift is against a source of ¹⁸⁹Ir, from the density at the nucleus by a straight line that is fitted to the measured shifts of 5 sites. So few sites, none of them in an alloy, make the known error itself unsure, and three of them are complex ions, which we calculated in salts of our own choice. We haven't compared this nucleus's calculated couplings with measured ones.", "Spin–orbit coupling is left out, which can move the gradients at and beside Os. In our tests it moved some heavy elements' by next to nothing, and Bi's in Bi₂Se₃ by over half."], "values": {"sites": {"Os1": {"isomer_shift_mm_per_s": -0.25, "quadrupole_coupling_mm_per_s": 11.07, "Vzz_1e21_V_per_m2": 15.5, "asymmetry": 0.42, "Vzz_axis": "along c"}, "Os2": {"isomer_shift_mm_per_s": -0.26, "quadrupole_coupling_mm_per_s": -12.94, "Vzz_1e21_V_per_m2": -18.2, "asymmetry": 0.75, "Vzz_axis": "at 51° to its shortest bond (to B)"}, "Os3": {"isomer_shift_mm_per_s": -0.27, "quadrupole_coupling_mm_per_s": 11.39, "Vzz_1e21_V_per_m2": 16.0, "asymmetry": 0.61, "Vzz_axis": "along c"}}, "mean_isomer_shift_mm_per_s": -0.26}, "structure": {"cell": {"a": 9.066, "b": 15.762, "c": 3.095}, "sites": [["Nb", "4g", 0.0151, 0.094, 0], ["Nb", "4g", 0.1876, 0.7028, 0], ["Nb", "4g", 0.1998, 0.4956, 0], ["Os", "4h", 0.0161, 0.5945, 0.5], ["Os", "4h", 0.0611, 0.2347, 0.5], ["Os", "4h", 0.22, 0.8556, 0.5], ["B", "4g", 0.1092, 0.3323, 0], ["B", "4h", 0.105, 0.9977, 0.5], ["B", "4h", 0.215, 0.0978, 0.5]], "relaxed_in": "r²SCAN", "starting_structure": "a calculated one from the Materials Project"}, "ground_state": {"method": "r²SCAN", "program": "dft", "energy_above_hull_meV_per_atom": 0, "magnetic_order": "none"}, "notes_on_the_results": {"notes": ["By Löwdin's projections in the DFT code, Os1's d orbitals hold 6.89 electrons, and dxy + dx²−y² − (dxz + dyz)/2 − dz² is +0.03, with z along the axis of Vzz; Os2's d orbitals hold 6.90 electrons, and dxy + dx²−y² − (dxz + dyz)/2 − dz² is −0.02, with z along the axis of Vzz; Os3's d orbitals hold 6.90 electrons, and dxy + dx²−y² − (dxz + dyz)/2 − dz² is +0.03, with z along the axis of Vzz. These counts move charge from anions to cations, so they compare only between sites with like neighbours, and to about 0.03 electron. A positive imbalance makes Vzz more positive, but uneven p orbitals, which aren't counted, often outweigh it."]}, "run_times": {"this_property": ["r²SCAN single point with electric field gradients (36 atoms, 216 k-points): 10 min on 4 vCPUs (Intel Xeon).", "r²SCAN single point with electric field gradients on a coarser k-mesh as a check (36 atoms, 120 k-points): 4.4 min on 4 vCPUs (Intel Xeon).", "r²SCAN single point (36 atoms, 192 k-points): 45 s on 16 vCPUs (AMD EPYC).", "Together these used 71 vCPU-minutes."]}}